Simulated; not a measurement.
{"material": "amorphous Al₂O₃ on Si₃Ge", "family": "amorphous insulators on silicon, germanium and other cubic channels", "design": {"channel": "Si3Ge", "host": "Al", "guest": null, "share": 0.2, "nitrogen": 0}, "what": "one periodic stack of amorphous Al₂O₃ and Si₃Ge(001), with two interfaces", "formula": "Al56Ge24O100Si64", "method": "A stack is periodic, with two abrupt interfaces on Si₃Ge(001), and has no native oxide, interlayer, hydrogen or fixed charge. The insulator has just enough extra anions to take the electrons of the faces' cut bonds. The channel is an unstrained, ordered cell of eight atoms, and not a random alloy. The insulator was melted and quenched between the faces by the learned potential PET-MAD, with every mass set to 25 u, under restraints that keep the channel whole, its back bonds free of anions, the anions apart and the film unpolarised. Then r²SCAN relaxed it for up to about eight steps at one k-point, with the channel's inner planes held, and lined up the two sides by the potentials at their atoms. The insulator's edges are medians over 6 cells of the glass alone, which PET-MAD quenched and r²SCAN relaxed. They are from PBE0 with 1/ε∞ of exact exchange, in one snapshot of PET-MAD's zero-point and 300 K vibrations. The channel's edges are HSE06's at r²SCAN's lattice, with the valence edge raised as spin–orbit coupling raises r²SCAN's. The code is our DFT code, but for the channel's lattice and spin–orbit shift and the glass's ε∞, which are VASP's.", "check_against_measurements": {"summary": "This method failed its check, against internal photoemission from one group on 12 channels and photoemission from seven groups on silicon. Between channels, a change in the insulator's conduction edge over the channel's valence edge was 0.68 eV off (root mean square), where 0.5 was allowed and predicting no change gives 0.70. A change of insulator was 0.69 eV off for electrons, against 0.64, and 0.87 for holes, against 0.92. Without silica, both were about twice as far off as predicting no change. Against internal photoemission, the conduction edges of insulators other than silica lay 0.5 eV too low on silicon, on average, and 0.5 eV too high on germanium. Barriers for holes were 0.7 eV too high on average, and Al₂O₃'s and HfO₂'s on silicon 0.9 to 2.3 eV too high. Nine of the alloy channels weren't compared, SiGe among them. The channel's gap, which the barrier for electrons subtracts, is unchecked, as are the density, the permittivity and the bonds.", "properties": {}}, "caveats": ["The potential feels no long-range field, and it sets where the ions near the interface end up, and so the interface's dipole. Melting eight pairs again in r²SCAN moved their mean barriers by up to 0.7 eV, and the standard errors leave that out.", "A stack has a gap if r²SCAN gives it over 0.3 eV at its one k-point. The others are averaged in, and the mean is unsound if they are the majority.", "By our own rule, a cell is partly crystallised if its cations' strongest Bragg peak is over half a perfect crystal's. Glassy ones have 0.15 to 0.4 of it, and some lie between.", "The hybrid's gaps of these glasses can miss those of real films by about 2 eV either way. Silica's is 9.9 eV against a measured 8.9 (Afanas'ev and Stesmans, 2000)."], "against_photoemission": "This very pair wasn't compared. In the check's Al₂O₃ on Si, the insulator's conduction edge over the channel's valence edge is 1.37 eV below the median of 4 series of measurements (whose values span 0.6 eV), and the barrier for holes is 1.87 eV above the median of 6 series of measurements (whose values span 1.0 eV). This design may miss by another amount.", "this_stack": {"electron_barrier_ev": null, "hole_barrier_ev": null, "r2scan_gap_at_one_k_point_ev": 1.137}, "mean_of_all_stacks": {"electron_barrier_ev": null, "hole_barrier_ev": null, "percent_with_a_gap": 90.0}, "partly_crystallised": false, "strongest_bragg_peak_of_the_cations": 0.241, "mean_atom_of_the_channel_faces": {"bonds_to_insulator_anions": 2.0, "bonds_to_insulator_cations": 0.0, "bonds_along_the_face": 0.0, "share_with_under_four_bonds": 0.0}, "largest_force_left_ev_angstrom": 0.068, "quench_ps": 14.1, "structure_from_learned_potential": {"lattice_angstrom": [[10.99, 0.0, 0.0], [0.0, 10.99, 0.0], [0.0, 0.0, 30.681]], "sites_fractional": [["Si", 0.0205, 0.042, 0.444], ["Si", 0.2495, 0.2228, 0.4487], ["Si", 0.0271, 0.5393, 0.4557], ["Si", 0.2431, 0.7423, 0.4487], ["Si", 0.5204, 0.0231, 0.448], ["Si", 0.7386, 0.2182, 0.4464], ["Si", 0.5335, 0.5314, 0.4518], ["Si", 0.7513, 0.7272, 0.4579], ["Ge", 0.1315, 0.3809, 0.412], ["Si", 0.3835, 0.1257, 0.4006], ["Ge", 0.1218, 0.8784, 0.4062], ["Si", 0.3879, 0.6331, 0.406], ["Ge", 0.6301, 0.3773, 0.4076], ["Si", 0.8817, 0.1351, 0.3975], ["Ge", 0.6346, 0.8701, 0.4103], ["Si", 0.8852, 0.6319, 0.4069], ["Si", 0.0082, 0.264, 0.3584], ["Ge", 0.2529, 0.9995, 0.3582], ["Si", 0.0008, 0.7526, 0.3591], ["Ge", 0.2551, 0.5032, 0.3614], ["Si", 0.5045, 0.2563, 0.3586], ["Ge", 0.7518, 0.9976, 0.359], ["Si", 0.5061, 0.7566, 0.36], ["Ge", 0.7575, 0.5022, 0.3606], ["Si", 0.1236, 0.1264, 0.3134], ["Si", 0.3764, 0.3736, 0.3134], ["Si", 0.1236, 0.6264, 0.3134], ["Si", 0.3764, 0.8736, 0.3134], ["Si", 0.6236, 0.1264, 0.3134], ["Si", 0.8764, 0.3736, 0.3134], ["Si", 0.6236, 0.6264, 0.3134], ["Si", 0.8764, 0.8736, 0.3134], ["Si", 0.9986, 0.0014, 0.2696], ["Si", 0.2514, 0.2486, 0.2696], ["Si", 0.9986, 0.5014, 0.2696], ["Si", 0.2514, 0.7486, 0.2696], ["Si", 0.4986, 0.0014, 0.2696], ["Si", 0.7514, 0.2486, 0.2696], ["Si", 0.4986, 0.5014, 0.2696], ["Si", 0.7514, 0.7486, 0.2696], ["Ge", 0.1236, 0.3736, 0.2249], ["Si", 0.3764, 0.1264, 0.2249], ["Ge", 0.1236, 0.8736, 0.2249], ["Si", 0.3764, 0.6264, 0.2249], ["Ge", 0.6236, 0.3736, 0.2249], ["Si", 0.8764, 0.1264, 0.2249], ["Ge", 0.6236, 0.8736, 0.2249], ["Si", 0.8764, 0.6264, 0.2249], ["Si", 0.9986, 0.2486, 0.1791], ["Ge", 0.2514, 0.0014, 0.1791], ["Si", 0.9986, 0.7486, 0.1791], ["Ge", 0.2514, 0.5014, 0.1791], ["Si", 0.4986, 0.2486, 0.1791], ["Ge", 0.7514, 0.0014, 0.1791], ["Si", 0.4986, 0.7486, 0.1791], ["Ge", 0.7514, 0.5014, 0.1791], ["Si", 0.1236, 0.1264, 0.1343], ["Si", 0.3764, 0.3736, 0.1343], ["Si", 0.1236, 0.6264, 0.1343], ["Si", 0.3764, 0.8736, 0.1343], ["Si", 0.6236, 0.1264, 0.1343], ["Si", 0.8764, 0.3736, 0.1343], ["Si", 0.6236, 0.6264, 0.1343], ["Si", 0.8764, 0.8736, 0.1343], ["Si", 0.9963, 0.0022, 0.0892], ["Si", 0.2505, 0.2526, 0.0909], ["Si", 0.9953, 0.5003, 0.0899], ["Si", 0.2532, 0.7487, 0.0885], ["Si", 0.4942, 0.002, 0.0906], ["Si", 0.7536, 0.2472, 0.09], ["Si", 0.4952, 0.5, 0.09], ["Si", 0.7573, 0.7422, 0.0912], ["Ge", 0.1153, 0.3677, 0.0462], ["Si", 0.3742, 0.1343, 0.0458], ["Ge", 0.1248, 0.8776, 0.0452], ["Si", 0.3719, 0.6173, 0.0419], ["Ge", 0.6191, 0.3677, 0.0481], ["Si", 0.8721, 0.1238, 0.042], ["Ge", 0.6179, 0.859, 0.0514], ["Si", 0.8707, 0.6159, 0.0424], ["Si", 0.0096, 0.234, 0.9983], ["Ge", 0.2296, 0.0326, 0.9994], ["Si", 0.0137, 0.7337, 0.0046], ["Ge", 0.2162, 0.5104, 0.995], ["Si", 0.5151, 0.2358, 0.0002], ["Ge", 0.7121, 0.0082, 0.004], ["Si", 0.5226, 0.7191, 0.0032], ["Ge", 0.7198, 0.4935, 0.9939], ["Al", 0.4198, 0.7397, 0.866], ["O", 0.4888, 0.004, 0.8962], ["O", 0.7067, 0.9321, 0.9487], ["O", 0.472, 0.8222, 0.9706], ["O", 0.5323, 0.3077, 0.7583], ["O", 0.9168, 0.5674, 0.8112], ["Al", 0.8054, 0.5675, 0.7687], ["O", 0.8737, 0.7813, 0.6723], ["O", 0.9867, 0.3362, 0.7927], ["Al", 0.1898, 0.6801, 0.5335], ["O", 0.1427, 0.1209, 0.4582], ["O", 0.4758, 0.3164, 0.9587], ["O", 0.3665, 0.4407, 0.7227], ["O", 0.1756, 0.5691, 0.8225], ["O", 0.2908, 0.1111, 0.8544], ["Al", 0.4113, 0.9614, 0.613], ["Al", 0.5956, 0.096, 0.8656], ["Al", 0.1181, 0.1844, 0.6622], ["O", 0.9182, 0.2094, 0.7285], ["O", 0.6276, 0.8247, 0.6477], ["Al", 0.2934, 0.5007, 0.5815], ["Al", 0.3181, 0.9999, 0.8958], ["O", 0.2041, 0.4635, 0.9374], ["Al", 0.0805, 0.3622, 0.9189], ["O", 0.0911, 0.7084, 0.8938], ["O", 0.6127, 0.6172, 0.9804], ["O", 0.7769, 0.3037, 0.6579], ["O", 0.8818, 0.654, 0.5858], ["Al", 0.5244, 0.1804, 0.6736], ["Al", 0.7872, 0.8623, 0.8371], ["Al", 0.0022, 0.376, 0.7358], ["O", 0.8237, 0.7652, 0.5019], ["O", 0.4664, 0.4735, 0.4933], ["Al", 0.3728, 0.7777, 0.764], ["Al", 0.1311, 0.6543, 0.712], ["O", 0.6473, 0.5415, 0.7827], ["Al", 0.3815, 0.2233, 0.8315], ["Al", 0.1171, 0.4417, 0.6477], ["O", 0.3253, 0.9244, 0.7567], ["O", 0.2748, 0.4798, 0.6384], ["O", 0.4712, 0.3253, 0.6524], ["O", 0.7146, 0.9885, 0.8621], ["O", 0.7608, 0.1647, 0.7944], ["O", 0.4033, 0.9095, 0.6679], ["O", 0.4328, 0.3346, 0.8692], ["O", 0.8403, 0.8966, 0.5874], ["Al", 0.9344, 0.73, 0.9131], ["O", 0.646, 0.2239, 0.8946], ["O", 0.8916, 0.8633, 0.882], ["O", 0.1437, 0.6416, 0.4731], ["Al", 0.9018, 0.7839, 0.5513], ["O", 0.4559, 0.6428, 0.648], ["O", 0.6414, 0.6272, 0.4672], ["O", 0.0761, 0.7923, 0.5521], ["O", 0.0419, 0.4817, 0.8833], ["Al", 0.7248, 0.2749, 0.5429], ["Al", 0.952, 0.4251, 0.8406], ["O", 0.6051, 0.1226, 0.9872], ["O", 0.3998, 0.149, 0.7106], ["Al", 0.6131, 0.7061, 0.7812], ["O", 0.0363, 0.2834, 0.5269], ["Al", 0.914, 0.6446, 0.6442], ["Al", 0.5063, 0.7757, 0.6777], ["O", 0.9678, 0.3239, 0.9581], ["O", 0.1269, 0.984, 0.8862], ["O", 0.282, 0.9576, 0.5737], ["Al", 0.4399, 0.4871, 0.8543], ["Al", 0.1249, 0.119, 0.8568], ["O", 0.6297, 0.1208, 0.4582], ["O", 0.01, 0.4056, 0.6049], ["Al", 0.0544, 0.6524, 0.7977], ["O", 0.0501, 0.5816, 0.6647], ["Al", 0.5272, 0.4673, 0.7552], ["Al", 0.9122, 0.1931, 0.7868], ["O", 0.715, 0.392, 0.9458], ["O", 0.3403, 0.6481, 0.5667], ["O", 0.1733, 0.7856, 0.6841], ["Al", 0.3799, 0.8928, 0.5303], ["Al", 0.7717, 0.8757, 0.6402], ["Al", 0.5564, 0.889, 0.9293], ["O", 0.7545, 0.7104, 0.7469], ["O", 0.587, 0.4837, 0.6997], ["O", 0.968, 0.177, 0.64], ["O", 0.4154, 0.5035, 0.798], ["O", 0.2851, 0.7893, 0.5002], ["Al", 0.0909, 0.9156, 0.6827], ["Al", 0.8164, 0.9875, 0.9098], ["Al", 0.7498, 0.5518, 0.5883], ["Al", 0.1208, 0.9364, 0.5777], ["O", 0.5724, 0.264, 0.539], ["O", 0.3703, 0.3659, 0.5694], ["Al", 0.8828, 0.3011, 0.6111], ["Al", 0.8137, 0.163, 0.6872], ["O", 0.2281, 0.2216, 0.625], ["Al", 0.6724, 0.6426, 0.8831], ["Al", 0.3242, 0.0024, 0.7089], ["O", 0.2935, 0.2839, 0.7883], ["Al", 0.2621, 0.5129, 0.7739], ["O", 0.0249, 0.085, 0.8091], ["O", 0.331, 0.2558, 0.4903], ["O", 0.5116, 0.7447, 0.7337], ["O", 0.5209, 0.1387, 0.816], ["O", 0.4754, 0.8489, 0.5762], ["Al", 0.4328, 0.4832, 0.6696], ["Al", 0.5665, 0.3557, 0.9126], ["Al", 0.1451, 0.8392, 0.8674], ["O", 0.6114, 0.6084, 0.5751], ["Al", 0.0132, 0.938, 0.7857], ["O", 0.4661, 0.7446, 0.8109], ["Al", 0.6231, 0.1802, 0.7706], ["O", 1.0, 0.6967, 0.7453], ["Al", 0.0296, 0.4279, 0.5451], ["O", 0.103, 0.2536, 0.8809], ["O", 0.1175, 0.4992, 0.744], ["O", 0.1153, 0.1418, 0.9819], ["Al", 0.9508, 0.1539, 0.5251], ["O", 0.9361, 0.0336, 0.4865], ["O", 0.3062, 0.8462, 0.8732], ["O", 0.0261, 0.053, 0.5619], ["O", 0.9639, 0.5136, 0.502], ["O", 0.1129, 0.6352, 0.9872], ["O", 0.8058, 0.0275, 0.6548], ["O", 0.3037, 0.0053, 0.9513], ["O", 0.8327, 0.1759, 0.5727], ["O", 0.2668, 0.6642, 0.7496], ["Al", 0.8018, 0.2712, 0.9139], ["Al", 0.7386, 0.4436, 0.685], ["Al", 0.4445, 0.3333, 0.5186], ["O", 0.0957, 0.3296, 0.6888], ["O", 0.1787, 0.0535, 0.6909], ["O", 0.0894, 0.8151, 0.8134], ["O", 0.1569, 0.5281, 0.5533], ["O", 0.9482, 0.7987, 0.964], ["Al", 0.3742, 0.2551, 0.6118], ["O", 0.4647, 0.113, 0.6225], ["O", 0.8608, 0.8853, 0.788], ["O", 0.5572, 0.7565, 0.8956], ["Al", 0.1788, 0.5695, 0.8841], ["O", 0.0481, 0.9429, 0.6292], ["O", 0.8597, 0.1264, 0.9266], ["Al", 0.4867, 0.6884, 0.5908], ["O", 0.6508, 0.1511, 0.7095], ["O", 0.9929, 0.931, 0.728], ["Al", 0.3764, 0.2842, 0.7414], ["O", 0.5814, 0.5068, 0.8814], ["O", 0.7849, 0.5475, 0.646], ["O", 0.8481, 0.3388, 0.8665], ["O", 0.8113, 0.6361, 0.9075], ["Al", 0.8818, 0.8037, 0.7328], ["O", 0.8497, 0.4591, 0.7282], ["O", 0.3455, 0.5992, 0.8794], ["O", 0.4551, 0.9783, 0.4927], ["O", 0.7868, 0.4004, 0.573], ["O", 0.8031, 0.25, 0.4934], ["Al", 0.9182, 0.0424, 0.6072], ["O", 0.7019, 0.729, 0.8313]]}, "structure_after_r2scan": {"lattice_angstrom": [[10.99, 0.0, 0.0], [0.0, 10.99, 0.0], [0.0, 0.0, 30.681]], "sites_fractional": [["Si", 0.0213, 0.0375, 0.4426], ["Si", 0.2473, 0.2195, 0.4475], ["Si", 0.025, 0.5348, 0.4535], ["Si", 0.2413, 0.7375, 0.4469], ["Si", 0.5187, 0.0195, 0.4465], ["Si", 0.7373, 0.2125, 0.4452], ["Si", 0.532, 0.5287, 0.4504], ["Si", 0.7489, 0.724, 0.4555], ["Ge", 0.1304, 0.3773, 0.4114], ["Si", 0.3824, 0.124, 0.4001], ["Ge", 0.1215, 0.8749, 0.4055], ["Si", 0.3883, 0.631, 0.4051], ["Ge", 0.6297, 0.3736, 0.4076], ["Si", 0.8826, 0.1322, 0.3969], ["Ge", 0.6335, 0.8675, 0.4096], ["Si", 0.8847, 0.6302, 0.4059], ["Si", 0.0068, 0.2624, 0.3578], ["Ge", 0.2521, 0.9987, 0.3576], ["Si", 0.9998, 0.7511, 0.3581], ["Ge", 0.2539, 0.5023, 0.3608], ["Si", 0.5034, 0.2543, 0.3581], ["Ge", 0.751, 0.9968, 0.3584], ["Si", 0.5053, 0.7554, 0.359], ["Ge", 0.7562, 0.5008, 0.36], ["Si", 0.1236, 0.1264, 0.3134], ["Si", 0.3764, 0.3736, 0.3134], ["Si", 0.1236, 0.6264, 0.3134], ["Si", 0.3764, 0.8736, 0.3134], ["Si", 0.6236, 0.1264, 0.3134], ["Si", 0.8764, 0.3736, 0.3134], ["Si", 0.6236, 0.6264, 0.3134], ["Si", 0.8764, 0.8736, 0.3134], ["Si", 0.9986, 0.0014, 0.2696], ["Si", 0.2514, 0.2486, 0.2696], ["Si", 0.9986, 0.5014, 0.2696], ["Si", 0.2514, 0.7486, 0.2696], ["Si", 0.4986, 0.0014, 0.2696], ["Si", 0.7514, 0.2486, 0.2696], ["Si", 0.4986, 0.5014, 0.2696], ["Si", 0.7514, 0.7486, 0.2696], ["Ge", 0.1236, 0.3736, 0.2249], ["Si", 0.3764, 0.1264, 0.2249], ["Ge", 0.1236, 0.8736, 0.2249], ["Si", 0.3764, 0.6264, 0.2249], ["Ge", 0.6236, 0.3736, 0.2249], ["Si", 0.8764, 0.1264, 0.2249], ["Ge", 0.6236, 0.8736, 0.2249], ["Si", 0.8764, 0.6264, 0.2249], ["Si", 0.9986, 0.2486, 0.1791], ["Ge", 0.2514, 0.0014, 0.1791], ["Si", 0.9986, 0.7486, 0.1791], ["Ge", 0.2514, 0.5014, 0.1791], ["Si", 0.4986, 0.2486, 0.1791], ["Ge", 0.7514, 0.0014, 0.1791], ["Si", 0.4986, 0.7486, 0.1791], ["Ge", 0.7514, 0.5014, 0.1791], ["Si", 0.1236, 0.1264, 0.1343], ["Si", 0.3764, 0.3736, 0.1343], ["Si", 0.1236, 0.6264, 0.1343], ["Si", 0.3764, 0.8736, 0.1343], ["Si", 0.6236, 0.1264, 0.1343], ["Si", 0.8764, 0.3736, 0.1343], ["Si", 0.6236, 0.6264, 0.1343], ["Si", 0.8764, 0.8736, 0.1343], ["Si", 0.9951, 0.0025, 0.0889], ["Si", 0.2499, 0.2529, 0.0907], ["Si", 0.9946, 0.5006, 0.0896], ["Si", 0.2504, 0.75, 0.0885], ["Si", 0.4939, 0.002, 0.0903], ["Si", 0.751, 0.249, 0.0897], ["Si", 0.4937, 0.5009, 0.0897], ["Si", 0.7556, 0.7437, 0.0909], ["Ge", 0.114, 0.3675, 0.0456], ["Si", 0.3704, 0.1315, 0.0452], ["Ge", 0.1203, 0.876, 0.0441], ["Si", 0.3679, 0.618, 0.0419], ["Ge", 0.6141, 0.3666, 0.0471], ["Si", 0.8686, 0.1244, 0.0416], ["Ge", 0.6158, 0.8591, 0.0504], ["Si", 0.8682, 0.6156, 0.0422], ["Si", 0.0084, 0.2324, 0.9985], ["Ge", 0.2262, 0.0299, 0.9993], ["Si", 0.0085, 0.732, 0.0038], ["Ge", 0.2113, 0.5122, 0.9945], ["Si", 0.5082, 0.2344, 0.9996], ["Ge", 0.7069, 0.0099, 0.0032], ["Si", 0.5175, 0.7193, 0.0029], ["Ge", 0.7138, 0.4942, 0.9932], ["Al", 0.4088, 0.7407, 0.8643], ["O", 0.4805, 0.0036, 0.8945], ["O", 0.6982, 0.9329, 0.9471], ["O", 0.4661, 0.8207, 0.9698], ["O", 0.5245, 0.307, 0.7568], ["O", 0.9059, 0.5676, 0.8104], ["Al", 0.7964, 0.5669, 0.7672], ["O", 0.8655, 0.7797, 0.6705], ["O", 0.9792, 0.3385, 0.7913], ["Al", 0.184, 0.6775, 0.5314], ["O", 0.1423, 0.1162, 0.4583], ["O", 0.468, 0.3138, 0.9577], ["O", 0.3622, 0.4402, 0.7201], ["O", 0.1624, 0.57, 0.8208], ["O", 0.2825, 0.1095, 0.8527], ["Al", 0.4078, 0.9586, 0.611], ["Al", 0.5866, 0.0952, 0.8637], ["Al", 0.114, 0.1834, 0.6598], ["O", 0.9119, 0.2112, 0.7273], ["O", 0.6195, 0.8309, 0.6473], ["Al", 0.2864, 0.4976, 0.5794], ["Al", 0.3092, 0.9998, 0.8947], ["O", 0.1992, 0.4648, 0.9361], ["Al", 0.0763, 0.3623, 0.9182], ["O", 0.0799, 0.7092, 0.8918], ["O", 0.6067, 0.6169, 0.9794], ["O", 0.774, 0.3032, 0.6564], ["O", 0.8764, 0.6531, 0.5837], ["Al", 0.5197, 0.1791, 0.6713], ["Al", 0.7778, 0.8622, 0.8357], ["Al", 0.9957, 0.3747, 0.7338], ["O", 0.8179, 0.7644, 0.5002], ["O", 0.4637, 0.4732, 0.4921], ["Al", 0.3647, 0.7786, 0.7622], ["Al", 0.1219, 0.6527, 0.7113], ["O", 0.6373, 0.5414, 0.7808], ["Al", 0.3728, 0.2206, 0.8289], ["Al", 0.1102, 0.4424, 0.6464], ["O", 0.3199, 0.9257, 0.7546], ["O", 0.2677, 0.478, 0.6363], ["O", 0.4666, 0.3236, 0.6496], ["O", 0.7057, 0.9885, 0.8605], ["O", 0.7526, 0.1647, 0.7927], ["O", 0.3942, 0.9076, 0.6658], ["O", 0.4221, 0.333, 0.8668], ["O", 0.8347, 0.8955, 0.586], ["Al", 0.9237, 0.7302, 0.9121], ["O", 0.6351, 0.2247, 0.8922], ["O", 0.8824, 0.8636, 0.8807], ["O", 0.1422, 0.6361, 0.4712], ["Al", 0.896, 0.7837, 0.5492], ["O", 0.4515, 0.6408, 0.6457], ["O", 0.6405, 0.6231, 0.4662], ["O", 0.0704, 0.7908, 0.55], ["O", 0.0329, 0.4817, 0.8828], ["Al", 0.7201, 0.2699, 0.5417], ["Al", 0.9445, 0.4255, 0.8396], ["O", 0.6005, 0.1234, 0.9857], ["O", 0.3948, 0.1485, 0.708], ["Al", 0.6038, 0.7056, 0.7796], ["O", 0.0299, 0.2803, 0.5263], ["Al", 0.9067, 0.6443, 0.6421], ["Al", 0.4986, 0.7745, 0.6757], ["O", 0.9688, 0.3227, 0.9583], ["O", 0.1163, 0.987, 0.8852], ["O", 0.2773, 0.9552, 0.5718], ["Al", 0.4287, 0.4857, 0.8525], ["Al", 0.1172, 0.1208, 0.8552], ["O", 0.629, 0.1156, 0.4575], ["O", 0.0043, 0.4045, 0.6035], ["Al", 0.0412, 0.6573, 0.7984], ["O", 0.0412, 0.5809, 0.6635], ["Al", 0.5179, 0.4665, 0.753], ["Al", 0.9037, 0.1961, 0.7858], ["O", 0.7067, 0.3915, 0.9443], ["O", 0.3348, 0.6441, 0.5643], ["O", 0.1631, 0.7841, 0.6835], ["Al", 0.3747, 0.8906, 0.5282], ["Al", 0.7648, 0.8766, 0.6387], ["Al", 0.5475, 0.8892, 0.9285], ["O", 0.7463, 0.71, 0.7456], ["O", 0.5817, 0.4819, 0.6977], ["O", 0.9642, 0.1752, 0.6381], ["O", 0.4041, 0.5015, 0.796], ["O", 0.2808, 0.7863, 0.4984], ["Al", 0.0833, 0.915, 0.6812], ["Al", 0.8071, 0.9886, 0.9083], ["Al", 0.7455, 0.5493, 0.5857], ["Al", 0.1157, 0.9352, 0.5758], ["O", 0.5678, 0.261, 0.537], ["O", 0.3662, 0.3649, 0.5675], ["Al", 0.8789, 0.2987, 0.6093], ["Al", 0.809, 0.1628, 0.6858], ["O", 0.2256, 0.2177, 0.6232], ["Al", 0.6607, 0.6433, 0.8819], ["Al", 0.3175, 0.003, 0.7068], ["O", 0.2856, 0.2771, 0.7853], ["Al", 0.2511, 0.5163, 0.7728], ["O", 0.0165, 0.087, 0.8075], ["O", 0.327, 0.2541, 0.4895], ["O", 0.5033, 0.7443, 0.7318], ["O", 0.5129, 0.1359, 0.8137], ["O", 0.4695, 0.845, 0.5743], ["Al", 0.4281, 0.481, 0.6673], ["Al", 0.5564, 0.3554, 0.9117], ["Al", 0.133, 0.8421, 0.8667], ["O", 0.6065, 0.6054, 0.5732], ["Al", 0.0022, 0.9405, 0.7838], ["O", 0.4563, 0.7445, 0.8092], ["Al", 0.6154, 0.1804, 0.7686], ["O", 0.9912, 0.6947, 0.7449], ["Al", 0.0236, 0.4256, 0.5434], ["O", 0.0976, 0.2568, 0.8786], ["O", 0.1128, 0.4964, 0.741], ["O", 0.1119, 0.1385, 0.9817], ["Al", 0.9445, 0.1508, 0.5225], ["O", 0.9345, 0.0283, 0.4846], ["O", 0.2947, 0.8468, 0.8717], ["O", 0.0197, 0.0507, 0.56], ["O", 0.9598, 0.5096, 0.4997], ["O", 0.1092, 0.6365, 0.9847], ["O", 0.8019, 0.0271, 0.6536], ["O", 0.2964, 0.0025, 0.9501], ["O", 0.826, 0.1721, 0.5724], ["O", 0.2583, 0.6653, 0.7486], ["Al", 0.7898, 0.2713, 0.9116], ["Al", 0.733, 0.443, 0.683], ["Al", 0.4409, 0.3327, 0.5166], ["O", 0.0889, 0.3279, 0.6865], ["O", 0.1713, 0.053, 0.6895], ["O", 0.0775, 0.8183, 0.8125], ["O", 0.1502, 0.526, 0.5514], ["O", 0.9414, 0.7961, 0.9631], ["Al", 0.3705, 0.2523, 0.6091], ["O", 0.4615, 0.1104, 0.6202], ["O", 0.8505, 0.8867, 0.7864], ["O", 0.5458, 0.7569, 0.894], ["Al", 0.1689, 0.5704, 0.8835], ["O", 0.0434, 0.942, 0.6274], ["O", 0.8498, 0.1285, 0.9245], ["Al", 0.4804, 0.6846, 0.5879], ["O", 0.6451, 0.1505, 0.7077], ["O", 0.9839, 0.9298, 0.7262], ["Al", 0.3692, 0.2838, 0.7388], ["O", 0.5694, 0.5071, 0.8802], ["O", 0.7789, 0.546, 0.6436], ["O", 0.8398, 0.3373, 0.8643], ["O", 0.8001, 0.6376, 0.9058], ["Al", 0.8736, 0.8019, 0.7312], ["O", 0.8427, 0.4593, 0.7266], ["O", 0.3346, 0.5994, 0.8769], ["O", 0.453, 0.9744, 0.4913], ["O", 0.7826, 0.3974, 0.5709], ["O", 0.8016, 0.241, 0.493], ["Al", 0.9132, 0.0413, 0.6055], ["O", 0.6913, 0.7296, 0.8299]]}, "definitions": "The barrier for holes is the channel's valence edge less the insulator's, and that for electrons is the insulator's conduction edge less the channel's. By our own rule, the glass's valence edge passes over one filled level for every 20 anions, which in oxides usually puts it 0.2 to 0.7 eV under the highest, and with nitrogen can put it further. Its conduction edge passes over up to as many empty levels that are spread over fewer than ten atoms.", "notes_on_the_results": {"why_null": "On silicon, melts by this potential put the conduction edges of Al₂O₃, AlN and ZrO₂ 0.9 to 1.7 eV below those from internal photoemission. Si₃Ge wasn't compared, but its faces are mostly silicon, so its barriers are left null too where the cations are mostly Al or mostly Zr."}, "run_times": ["r²SCAN and HSE06 on the channel's crystal in our DFT code (8 atoms): 120 s on 16 vCPUs (Intel Xeon).", "melt, quench and vibrations of the glass with PET-MAD, 6 runs (125 atoms): 1,840 to 2,189 s each on 4 vCPUs (Intel Xeon).", "r²SCAN relaxation of the glass in our DFT code, 6 runs (125 atoms): 111 to 282 s each on 16 vCPUs (AMD EPYC, Intel Xeon).", "levels of the glass in our DFT code, once with HSE06 and twice with dielectric-dependent PBE0, 6 runs (125 atoms): 141 to 354 s each on 16 vCPUs (AMD EPYC, Intel Xeon).", "melt and quench of the insulator on the channel with PET-MAD, 10 runs (244 atoms): 630 to 5,012 s each on 16 vCPUs (AMD EPYC, Intel Xeon).", "r²SCAN relaxation of the stack in our DFT code, 10 runs (244 atoms): 83 to 312 s each on 16 vCPUs (AMD EPYC, Intel Xeon)."]}